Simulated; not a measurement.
{"formula": "Cu5ZnGa2", "space_group": "I4/mmm", "property": "orbital make-up of the electronic states", "method": {"name": "r²SCAN, with Löwdin's projections of the states", "program": "our DFT code", "known_error": "In our tests on 61 crystals, our DFT code and VASP agreed within 0.05 eV on a centre and 1 point on a share nine times in ten, but another choice of orbitals often changes a share by 10 to 60% of itself, and typically moves a centre by 0.1 eV, or by 0.3 for an early metal's d and 0.7 for a metal's p."}, "notes": ["Our DFT code projects the states on free atoms' orbitals, made orthogonal by Löwdin's method, and our own script averages over energy, so counts and shares are approximate.", "A shell's centre is the mean energy of the middle 80% of its filled states, over all its element's atoms, and its marks are the means around their 10% and 90% points. Its count includes its share of the bonds, so a formally empty shell has one too.", "In our tests against measurement (in arXiv:1505.05245 and arXiv:2007.11150), r²SCAN put the d states of Zn and Cd 1.6 to 3.2 eV too high.", "Energies are from the Fermi level, and states are counted down to −12 eV, or −17 for Zn 3d, Ga 4s and Ga 4p. A shell may have gaps between its marks, so its centre is a mean and needn't be a level. Weight in a distant band can pull a mark far out, and the centre too.", "Densities of states are of both spins, and are converged to about 5%, except beside narrow peaks and in dips. Those at the Fermi level are averaged over about 0.1 eV, so beside a steep edge they take in its tail.", "The rest of the states lies in shells that aren't named, such as most elements' outer s, or in no orbital, as between the atoms. Most metals' empty p shells aren't projected on, so their neighbours' counts and shares take in part of that weight."], "values": {"filled_shells": {"Cu 3d": {"electrons_per_atom": 9.7, "centre_eV": -3.54, "lower_mark_eV": -4.8, "upper_mark_eV": -2.4}, "Zn 3d": {"electrons_per_atom": 10.0, "centre_eV": -8.02, "lower_mark_eV": -8.3, "upper_mark_eV": -7.3}, "Ga 4s": {"electrons_per_atom": 1.4, "centre_eV": -7.29, "lower_mark_eV": -10.3, "upper_mark_eV": -1.7}, "Ga 4p": {"electrons_per_atom": 2.9, "centre_eV": -4.17, "lower_mark_eV": -8.2, "upper_mark_eV": -0.7}}, "states_at_the_fermi_level_per_eV_per_atom": 0.26, "mean_states_per_eV_per_atom_in_ranges_from_the_fermi_level": {"−1.5 to 0 eV": 0.32, "−0.3 to 0 eV": 0.25, "0 to 0.3 eV": 0.23, "0 to 1.5 eV": 0.23}, "shares_at_the_fermi_level_percent": {"Ga 4p": 40, "Cu 3d": 22, "Ga 4s": 8, "the rest": 30}, "states_at_the_fermi_level_per_eV_per_atom_of_its_element": {"Cu 3d": 0.091, "Zn 3d": 0.01, "Ga 4s": 0.089, "Ga 4p": 0.42}}, "structure": {"cell": {"a": 5.417, "c": 6.793}, "sites": [["Cu", "2a", 0, 0, 0], ["Cu", "8f", 0.25, 0.25, 0.25], ["Zn", "2b", 0, 0, 0.5], ["Ga", "4c", 0, 0.5, 0]], "relaxed_in": "r²SCAN", "starting_structure": "a calculated one from the Alexandria database"}, "ground_state": {"method": "r²SCAN", "program": "our DFT code", "energy_above_hull_meV_per_atom": 35, "magnetic_order": "none"}, "notes_on_the_results": {"notes": ["Within 1.5 eV of the Fermi level the density of states, per eV and atom and averaged over about 0.1 eV, is highest (0.50) at the lower end of that range. Within 1.5 eV of the Fermi level it is lowest (0.22) at +0.75 eV."]}, "run_times": {"this_property": ["Our DFT code, r²SCAN single point with density of states (8 atoms, 9×9×9 k-mesh, 17×17×17 k-mesh for the density of states): 17 s on 16 vCPUs (AMD EPYC)."]}}